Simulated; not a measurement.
{"formula": "Ba2BiSbO6", "space_group": "R-3", "property": "point defect", "of": {"defect": "Sb vacancy"}, "method": {"name": "r²SCAN supercell at one k-point, searched from several starting structures in PBEsol, corrected for its size, and set against HSE06's band edges", "program": "VASP 6.6.1, with our DFT code for the band edges and the permittivity, and pydefect 0.10.1 for the correction"}, "notes": ["Charges from +3 to −5 were calculated, in a supercell of 60 atoms whose images lie 10.4 Å apart. There, at one mean-value k-point, away from Γ, VASP relaxed 38 defect structures with PBEsol, and then, with r²SCAN, the best at each charge that the defect held. A relaxation stops, often at its first step in the second functional, once it is predicted to gain under 4 meV more in the first or 8 meV in the second, and that gain is counted. One that runs out of steps may have up to 50 meV left. The size correction (after Kumagai and Oba) uses a static permittivity of 29 to 35 by axis.", "The band edges are HSE06's, by our DFT code, 2.9 eV apart. Aligned by the mean electrostatic potential, HSE06's valence-band top lies 0.41 eV below r²SCAN's, and its conduction-band bottom 0.14 eV above r²SCAN's, whose gap is 2.31 eV with the supercell's settings. These values leave out spin–orbit coupling, which narrows the ground state's gap by 0.27 eV. Unless it is said below, a deep level stays put while those edges move, so its depth changes by that edge's shift.", "Only the nearest neighbours are listed, so longer bonds may be left out.", "The remaining notes are on the crystal's structure and ground state.", "With spin–orbit coupling a gap in r²SCAN is usually too narrow, so it needn't be nearer the real one than the gap without."], "caution": "Some of these results are doubtful; see the notes after them.", "structure": {"cell": {"a": 6.08, "c": 14.73}, "sites": [["Ba", "6c", 0, 0, 0.251], ["Bi", "3a", 0, 0, 0], ["Sb", "3b", 0, 0, 0.5], ["O", "18f", 0.027, 0.4679, 0.2448]], "relaxed_in": "r²SCAN", "starting_structure": "a measured one from the Crystallography Open Database"}, "values": {"stable_charges": null, "transition_levels": null, "formation_energy_with_fermi_level_at_valence_band_top_eV": null, "formation_energy_with_fermi_level_in_mid_gap_eV": null}, "ground_state": {"method": "r²SCAN", "program": "our DFT code", "energy_above_hull_meV_per_atom": 0, "magnetic_order": "none"}, "notes_on_the_results": {"notes": ["The defect's levels aren't settled, since at a charge of −4 and −5 the whole cell rearranged. Started from the same rearrangement, the perfect supercell gains nothing that matters in PBEsol, so the rearrangement is the defect's own, and reaches too far for this cell.", "The study goes on without counting those runs of the defect, so none of the numbers below is settled. That leaves no calculated state at a charge of −4 and −5, though one there may be stable. It may lie far lower, so any formation energy below may be far too high, and any charge beyond those that were calculated is a guess. As the Fermi level rises through the gap, the defect's charge goes from +3 to −1, then −3. (+3/−1) lies 0.52 eV above the valence-band top and 2.35 eV below the conduction-band bottom. It takes more than one electron at once (negative U), and there the charge +2 lies 0.32 eV higher, +1 lies 0.21 eV higher and 0 lies 0.11 eV higher. (−1/−3) lies 1.03 eV above the valence-band top and 1.83 eV below the conduction-band bottom. It takes more than one electron at once, but there the charge −2 lies 0.07 eV higher, so near that a negative U isn't shown. But one of the defect's orbitals is on the border between those that move with their band edge and those that don't, which leaves its formation energy and its level (−1/−3) unsettled.", "At a charge of −3, its 6 nearest O (at first 2.00 Å away) move about 0.3 Å outwards. At a charge of −1, its 6 nearest O (at first 2.00 Å away) move about 0.25 Å outwards. At a charge of +3, one O atom nearby moves 1.5 Å towards the site, and then has 2 O at 1.48 Å.", "Formation energy, not settled: 2.81 eV with the Fermi level in mid-gap (2.98 eV at the valence-band top and −1.49 eV at the conduction-band bottom), under the conditions of growth that favour the defect most, with a chemical potential, counted from the element at 0 K, of −4.43 eV for Sb, in equilibrium with O₂ gas at 1000 K and 1 bar, solid Ba₃Bi₂O₇ (structure by analogy) and solid Ba₅Sb₂O₁₀ (structure by analogy). Under the conditions that favour it least, it costs 4.01 eV more. Where the energy is below zero, the defect would form until it had moved the Fermi level.", "At a charge of −1 the defect can capture an electron from the conduction-band bottom, which frees 1.77 eV. Its luminescence isn't settled, since its levels aren't, so these numbers are only for information. The atoms then move, by 1.8 amu^½ Å in mass-weighted distance, and give 0.41 eV to phonons, so the emission peaks at 1.35 eV. Of that relaxation, 0.28 eV is the correction for the cell's size, mostly for the ions' polarisation beyond it. The motion and its forces are only those within the cell. By the forces that set off that motion, the phonons' mean energy is 44 meV, and so the Huang–Rhys factor is 9.3. That makes the band 0.32 eV wide at half its height in the cold, and 0.38 eV at 300 K. The two states' parabolas cross 1.1 eV up, which is the classical barrier to capture without light. Any error in HSE06's gap passes into these energies. This capture is at the level (−1/−2), 1.10 eV above the valence-band top and 1.77 eV below the conduction-band bottom. That isn't among the levels above, since the state at a charge of −2 misses being stable by 0.07 eV where it comes nearest. In that state, with one unpaired electron and 33% of the atoms' spin on three O and one Bi, its 6 nearest O (at first 2.00 Å away) move about 0.25 Å outwards.", "At a charge of −3, −4 and −5 at least one starting structure didn't settle, or rearranged the whole cell, and is left out. At a charge of −3 or above, the vacancy's holes can bond the anions around it in many ways. So further starting structures brought those anions together, or moved one towards the empty site. The most promising new structures, if any, were also relaxed in r²SCAN, and count where it finds them clearly lower. A still lower one isn't ruled out. Not every starting structure settled in the search for a distortion that traps a hole at a charge of −3, so a lower state at a charge of −2 may have been missed.", "These further numbers aren't settled. States at a charge of −4 and −5 aren't counted, since the whole cell rearranged. If they are counted, then by r²SCAN's own states, at +3, +2, +1, 0, −1, −2, −3, −4 and −5, (−1/−5) lies 0.84 eV above the valence-band top, and the uncounted state at a charge of −4 misses being stable by 0.86 eV. A carrier in a wide orbital is counted from its band edge there, and moves with it from r²SCAN to HSE06. The energy of so spread a hole depends on the cell. At its one k-point, the perfect crystal's highest filled level lies 0.04 eV below the valence-band top. The formation energy in mid-gap is then 1.22 eV, under the conditions of growth that favour the defect most.", "The remaining notes are on the crystal's structure and ground state.", "Without spin–orbit coupling, a wide gap in r²SCAN of an oxide of Bi is typically within about 10% of the measured edge of absorption."], "on_the_method": {"known_error": "This sort of defect wasn't checked systematically, but donors' levels deeper than 0.1 eV were 0.4 eV from measured ones on average, and anion vacancies' 0.6 eV; formation energies were 0.5 eV off for Schottky and Frenkel pairs, nearly all in halides, and a like calculation of neutral oxygen vacancies was 0.8 eV off."}}, "run_times": {"this_property": ["Our DFT code, r²SCAN single point (10 atoms, 4×4×4 k-mesh): 6 s on 4 vCPUs (AMD EPYC).", "Our DFT code, HSE06 single point with band energies (10 atoms, 4×4×4 k-mesh, bands at 2 k-points): 34 s on 16 vCPUs (AMD EPYC).", "Our DFT code, r²SCAN single point with band energies (10 atoms, 5×5×5 k-mesh, bands at 4 k-points): 9 s on 4 vCPUs (AMD EPYC).", "Our DFT code, r²SCAN DFPT Γ-point phonons, permittivity and Born charges with their ground state (10 atoms, 4×4×4 k-mesh, further k-points of its own for the field's response): 26 s on 16 vCPUs (AMD EPYC).", "pydefect, finite-size charge corrections, 49 runs: 2 to 3 s each on 4 vCPUs (AMD EPYC), summing to 1.7 min.", "Its runs, timed or not, include those on the perfect crystal, and any on an element, but not those behind its hull of competing phases."]}}